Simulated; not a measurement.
{"formula": "CaRuO4", "space_group": "Pbcn", "property": "surface energy and band edges", "of": {"face": "(0 0 1)", "termination": "O, with O at 0.52 Å beneath it as cut"}, "method": {"name": "r²SCAN on a slab, with HSE06 for the band edges that are marked so", "program": "dft", "known_error": "Magnets with a gap are untested, and on ten faces of other crystals ionisation energies were on average 0.8 eV too low in r²SCAN and 0.4 eV off in HSE06, and up to 1.7 and 1.1 too low."}, "notes": ["The slab was started in the crystal's magnetic order, and no other was tried at the face.", "The band edges are the crystal's own, and leave out the face's states in the gap.", "The moments are sizes, for each element's outermost atoms, however deep those lie. Each is within a sphere whose radius is about 0.4 of its atom's shortest bond, so a change in that bond at the face changes the value by that alone.", "The cut isn't flat, but goes round some atoms.", "The cut breaks 12.7 Ca–O (2.32 to 2.39 Å) and 6.3 Ru–O (2.18 Å) bonds per nm², for the two new faces together.", "The slab's atoms weren't shaken in DFT, so any distortion that orders the orbitals at the face may have been missed. In our tests with a U on six faces whose ions have a choice of orbitals, shaking lowered two surface energies, by 12 and 23%.", "The slab is bare and stoichiometric. A learned potential (PET-OMat) chose its cut and starting positions, from which r²SCAN relaxed it, with its middle held. A reconstruction may have been missed.", "The remaining notes are on the crystal's structure and ground state.", "r²SCAN can choose the wrong magnetic order, or give one to a crystal that really has none."], "caution": "Some of these results are doubtful; see the notes after them.", "structure": {"cell": {"a": 5.239, "b": 12.071, "c": 4.989}, "sites": [["Ca", "4c", 0, 0.1454, 0.25], ["Ru", "4c", 0, 0.4151, 0.25], ["O", "8d", 0.2172, 0.4659, 0.514], ["O", "8d", 0.1938, 0.3124, 0.0898]], "relaxed_in": "r²SCAN", "starting_structure": "a calculated one from the Open Quantum Materials Database", "slab": {"atoms": 120, "thickness_A": 24.9, "surface_cell": {"a": 5.24, "b": 12.07, "gamma": 90.0}}}, "values": {"surface_energy_J_per_m2": 0.59, "ionisation_energy_eV": 6.33, "electron_affinity_eV": 5.49, "ionisation_energy_hse06_eV": 7.4, "electron_affinity_hse06_eV": 5.28, "gap_at_face_eV": 0.58, "filled_surface_states_above_valence_top_eV": 0.27, "tensile_surface_stress_averaged_over_directions_N_per_m": 1.9, "outer_atoms_move_out_from_slab_middle_A": {"O": -0.2}, "moment_within_spheres_of_topmost_atoms_μB": {"Ru": 0.78}, "their_moment_within_spheres_in_the_crystal_μB": {"Ru": 0.84}}, "ground_state": {"method": "r²SCAN", "program": "dft", "energy_above_hull_meV_per_atom": 3, "magnetic_order": "antiferromagnetic"}, "notes_on_the_results": {"notes": ["The surface stress isn't converged with thickness: a thinner slab gives 2.3 N/m.", "Another cut of this face gives 0.59 J/m².", "The remaining notes are on the crystal's structure and ground state.", "Without a U, the gap in r²SCAN of a compound with moments on an open d shell can be several times too narrow.", "The ground state leaves out spin–orbit coupling, which is strong on Ru, and can change or remove the moments, and with them the order and any gap."]}, "run_times": {"this_property": ["The learned potential PET-OMat, first guess at the structure, which DFT may not use (24 atoms): 9 s on 4 vCPUs (Intel Xeon).", "The learned potential PET-OMat, screening and relaxations of candidate slabs, 3 runs (at most 96 atoms): from 57 s (1 face) to 8.2 min (12 faces) on 16 vCPUs (AMD EPYC), summing to 12 min.", "r²SCAN relaxation in a fixed cell, 8 runs (spin-polarised, cell with vacuum): from 42 s (24 atoms, 25 k-points, 6 steps) to 8.2 min (120 atoms, 10 k-points, 7 steps) on 16 vCPUs (AMD EPYC), summing to 41 min.", "r²SCAN single point, 15 runs (spin-polarised): from 21 s (24 atoms, 16 k-points, cell with vacuum) to 7.5 min (144 atoms, 12 k-points, cell with vacuum) on 16 vCPUs (AMD EPYC), summing to 35 min.", "r²SCAN single point with band energies, 5 runs (spin-polarised): from 15 s (24 atoms, 64 k-points, bands at 1 k-point) to 15 min (144 atoms, 12 k-points, bands at 17 k-points, cell with vacuum) on 16 vCPUs (AMD EPYC), summing to 37 min.", "r²SCAN single point with band energies (24 atoms, 24 k-points, bands at 1 k-point, spin-polarised): 34 s on 4 vCPUs (AMD EPYC).", "HSE06 single point with band energies (24 atoms, 24 k-points, bands at 5 k-points, spin-polarised): 1.8 min on 16 vCPUs (AMD EPYC).", "HSE06 single point (96 atoms, 6 k-points, spin-polarised, cell with vacuum): 17 min on 16 vCPUs (AMD EPYC).", "HSE06 single point (24 atoms, 16 k-points, spin-polarised, cell with vacuum): 16 min on 16 vCPUs (AMD EPYC).", "HSE06 single point, 2 runs (72 atoms, 8 k-points, spin-polarised, cell with vacuum): 97 min to 1.9 h each on 32 vCPUs (AMD EPYC).", "Together these used 154 vCPU-hours.", "These runs were for 4 cuts of its faces together."]}}